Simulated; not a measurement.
{"formula": "Co3O2F4", "space_group": "P-1", "property": "orbital make-up of the electronic states", "method": {"name": "r²SCAN+U (U = 2.3 eV on Co), with Löwdin's projections of the states", "program": "our DFT code", "known_error": "In our tests on eleven compounds of Cr to Ni, VASP's U, which acts on other orbitals than our DFT code's, gave the d states 1 to 9 points more of the valence edge, in one made the lowest empty state another band's, and moved the d states' centre up by up to 0.4 eV and the anion's p down by up to 0.6 in the five where those were compared, while another choice of orbitals often changes a share by 10 to 60% of itself."}, "notes": ["Our DFT code projects the states on free atoms' orbitals, made orthogonal by Löwdin's method, and our own script averages over energy, so counts and shares are approximate.", "A shell's centre is the mean energy of the middle 80% of its filled states, over all its element's atoms, and its marks are the means around their 10% and 90% points. Its count includes its share of the bonds, so a formally empty shell has one too.", "What a shell has below the lowest energy that is counted, as in the 2s bands of N, O and F, is left out, so its count can be short.", "Energies are from the Fermi level, and states are counted down to −12 eV. A shell may have gaps between its marks, so its centre is a mean and needn't be a level. Weight in a distant band can pull a mark far out, and the centre too.", "The U lowers the filled states of the shell that it acts on and raises the empty ones, so these figures depend on its size.", "Densities of states are of both spins, and are converged to about 5%, except beside narrow peaks and in dips. Those at the Fermi level are averaged over about 0.1 eV, so beside a steep edge they take in its tail.", "The rest of the states lies in shells that aren't named, such as most elements' outer s, or in no orbital, as between the atoms. Most metals' empty p shells aren't projected on, so their neighbours' counts and shares take in part of that weight.", "The remaining notes are on the crystal's structure and ground state.", "r²SCAN+U can choose the wrong magnetic order, or give one to a crystal that really has none."], "caution": "The crystal's structure or ground state is in some doubt; see the notes after the results.", "values": {"filled_shells": {"Co 3d": {"electrons_per_atom": 6.9, "centre_eV": -4.3, "lower_mark_eV": -7.3, "upper_mark_eV": -1.2}, "O 2p": {"electrons_per_atom": 5.0, "centre_eV": -3.31, "lower_mark_eV": -6.6, "upper_mark_eV": -1.2}, "F 2p": {"electrons_per_atom": 5.7, "centre_eV": -4.91, "lower_mark_eV": -7.0, "upper_mark_eV": -2.8}}, "states_at_the_fermi_level_per_eV_per_atom": 0.045, "mean_states_per_eV_per_atom_in_ranges_from_the_fermi_level": {"−1.5 to 0 eV": 0.37, "−0.3 to 0 eV": 0.18, "0 to 0.3 eV": 0.17, "0 to 1.5 eV": 0.23}, "shares_at_the_fermi_level_percent": {"Co 3d": 67, "O 2p": 26, "F 2p": 5, "the rest": 2}, "states_at_the_fermi_level_per_eV_per_atom_of_its_element": {"Co 3d": 0.09, "O 2p": 0.052, "F 2p": 0.005}}, "structure": {"cell": {"a": 5.522, "b": 5.534, "c": 7.185, "alpha": 72.49, "beta": 73.39, "gamma": 72.41}, "sites": [["Co", "1a", 0, 0, 0], ["Co", "1b", 0, 0, 0.5], ["Co", "2i", 0.3111, 0.3146, 0.1554], ["Co", "2i", 0.3055, 0.3704, 0.6774], ["O", "2i", 0.0286, 0.6661, 0.6608], ["O", "2i", 0.2387, 0.2264, 0.9674], ["F", "2i", 0.0954, 0.1161, 0.7003], ["F", "2i", 0.3074, 0.6899, 0.994], ["F", "2i", 0.3781, 0.9477, 0.3416], ["F", "2i", 0.4247, 0.4261, 0.3612]], "relaxed_in": "r²SCAN+U (U = 2.3 eV on Co)", "starting_structure": "a calculated one from the Materials Project"}, "ground_state": {"method": "r²SCAN+U", "program": "our DFT code", "energy_above_hull_meV_per_atom": 95, "magnetic_order": "ferrimagnetic", "kind_of_order_is_decided_in_this_method": false}, "notes_on_the_results": {"notes": ["Within 1.5 eV of the Fermi level the density of states, per eV and atom and averaged over about 0.1 eV, is highest (0.71) at −1.45 eV. Unaveraged, it is under 0.002, as in a gap or a very light band, from about +0.32 to +0.68 eV.", "The remaining notes are on the crystal's structure and ground state.", "Another structure of this formula, one from the Materials Project in space group Pmn2_1, lies 17 meV per atom below the crystal.", "The electrons with a U may settle in several states, and this is the lowest that a search found in this cell.", "The crystal comes out as a metal with its U, which suits insulators: a U favours moments, and an order of charges or orbitals that would open a gap can be missed."]}, "run_times": {"this_property": ["Our DFT code, r²SCAN+U single point with density of states (18 atoms, 294 k-points, 1,690-point k-mesh for the density of states, spin-polarised): 4.7 min on 16 vCPUs (Intel Xeon)."]}}